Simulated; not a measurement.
{"step": "MoO2Br* → MoOBr* + O*", "face": "tetragonal MoSi₂(112)", "about": "Part of a network of reactions for the thermal atomic layer deposition of MoSi2 on itself. The slab was cut from the crystal at rev-vdW-DF2's lattice (a = 3.215, c = 7.867 Å), and is 8.3 Å thick, with its lowest 57% of atoms held and Si outermost. In rev-vdW-DF2 it had the lowest surface energy of 19 endings of 9 low-index faces that aren't polar, each in its smallest cell, at chemical potentials midway between those of the film's equilibria with its two neighbouring solids. In rev-vdW-DF2's tests of this slab with Cl, CO and an adatom, a finer k-mesh than the energies' moved an energy of adsorption by up to 0.02 eV (1.8%), a wider cell (where the site was the same) by 0.03 eV (2.3%), and more held layers by 0.09 eV (7.4%), where the percentages are of those energies' mean size. Its outer atoms shift off their symmetric places, in patterns that lie within 0.02 eV a cell of one another. The film is taken to be this form of the crystal, though it may grow in another, or be amorphous.", "method": "Plane-wave PAW DFT in our DFT code. rev-vdW-DF2 made the structures and vibrations, from starts that learned potentials proposed, and r²SCAN+rVV10, optB88-vdW and RPBE are single points on those structures. optB88-vdW is close kin to rev-vdW-DF2, so their agreement shows little, and RPBE has no dispersion, so it binds large fragments too weakly. A star marks what is adsorbed. Each fragment is alone in its cell on a clean face, where a film that grows is crowded and rough. Energies are electronic, with no zero-point energy unless they say so. The slab is Mo24Si60, with its lowest 48 atoms held, in a cell of 1.24 nm² by 25 Å, with a dipole correction. Its k-mesh is 2×2 shifted for structures and 3×3 for energies, which are extrapolated from a Gaussian smearing of 0.2 eV. Each energy had a search for lower electronic states. rev-vdW-DF2's also tested for a magnet, and the other methods have spin only where it found one. Wavenumbers are with the slab held still, so by the reduced mass the stretch of a bond to one of its atoms is too low, by up to about half where that atom is much the lighter. Reactants and products are each at their lowest found, and apart, from runs that aren't among those timed here. Atoms count as bonded within 1.22 times the sum of their covalent radii plus 0.1 Å, and hollows of different stacking aren't told apart.", "search": "The learned potential PET-MAD began 18 scans and 40 guesses with the bonds half made, and refined the lowest, which it also tried at 24 other places. Another learned potential climbed from 32 copies of the lowest tops. DFT tried 2 of the lowest paths, and a lower one may exist. Moves between sites and conformers are taken to be faster than the step. One calculator jumped between all these structures, which is the likely cause of any warning on its trajectory's energy.", "known_errors": ["Against 15 barriers of small molecules on Ru, Rh, Ir and NiAl, derived from measurements (three are those of functionals that match molecular beams, one of them RPBE), the mean absolute error was 0.41 eV (46% of the mean size) in rev-vdW-DF2, 0.50 (55%) in r²SCAN+rVV10, 0.35 (39%) in optB88-vdW and 0.16 (18%) in RPBE. On average rev-vdW-DF2 put the 7 from the gas 0.56 eV (77%) too low, the 5 splittings on the surface 0.29 eV (31%) too low and the 3 recombinations 0.28 eV (22%) too high. In rev-vdW-DF2, 29 differences between them of over 0.2 eV (0.87 on average) were 58% off, and 86% had the right sign. So rev-vdW-DF2 missed our pass mark (0.2 eV and 25%, with differences under 50% off and 85% right in sign). RPBE met it. Trends between faces are barely tested. No measured case had a halogen, a precursor or a large ligand, or was on Mo or a silicide.", "In all 26 whole reactions that were checked against tabulated enthalpies (of metal halides, carbonyls and RuO₄), all four methods put the way from the gaseous precursor to the film too far uphill, by a mean 1.6 to 1.9 eV a molecule (47% to 57% of the mean size). Their spread doesn't show this error, and how it's shared among the steps is unknown.", "A random 162 steps were searched again on PET-MAD alone, about three times as hard and from another seed. In rev-vdW-DF2 its top was over 0.1 eV lower (about 14% of a typical barrier) in 24, and that much higher in 11. Only 10 of the lower ones were converged saddles that lead to the products, and those were at most 0.5 eV lower.", "As a test of the program alone, VASP made r²SCAN+rVV10 single points on the same structures for 1099 steps of smaller fragments without spin. Its barriers differed from our DFT code's by a mean 0.004 eV (0.6% of their mean size), and by at most 0.03."], "outcome": "The top is a saddle that was converged on DFT's forces, with a negative curvature along its mode. DFT relaxations from its two sides gave the structures before and after it. Those could stop at 0.05 eV/Å, so either may be a shelf and no true minimum.", "top_above_the_reactants_eV": {"r²SCAN+rVV10": 1.06, "optB88-vdW": 1.01, "RPBE": 1.12}, "reaction_energy_eV": {"rev-vdW-DF2": -0.1, "r²SCAN+rVV10": -0.12, "optB88-vdW": -0.13, "RPBE": -0.02, "range": "0.11 eV, of values near zero (0.03 eV without RPBE)", "signs": "too near zero to tell"}, "rates": {"about": "By transition-state theory, at kT/h over the highest in free energy of the top and the two sides, with no tunnelling, diffusion or count of equivalent paths. Where two fragments meet, a constant is per site, and is to be multiplied by both coverages. The adsorbate's atoms vibrate harmonically on a rigid slab, with imaginary modes and those under 50 cm⁻¹ raised to that, which understates the entropy of what is loosely bound.", "°C": [200, 300, 400], "forward": {"rev-vdW-DF2_zero_point_change_to_the_top_eV": -0.03, "rev-vdW-DF2_prefactor_over_the_top_at_300_°C_per_s": "4.4e+12", "log10_rate_constant_per_s": {"rev-vdW-DF2": [2.3, 4.1, 5.4], "r²SCAN+rVV10": [1.7, 3.6, 5.0], "optB88-vdW": [2.1, 4.0, 5.3], "RPBE": [0.9, 3.0, 4.5], "range": [1.4, 1.1, 0.9], "range_without_RPBE": [0.6, 0.5, 0.4]}}, "backward": {"rev-vdW-DF2_zero_point_change_to_the_top_eV": -0.03, "rev-vdW-DF2_prefactor_over_the_top_at_300_°C_per_s": "6.2e+12", "log10_rate_constant_per_s": {"rev-vdW-DF2": [1.4, 3.4, 4.8], "r²SCAN+rVV10": [0.5, 2.7, 4.2], "optB88-vdW": [0.9, 3.0, 4.5], "RPBE": [0.8, 3.0, 4.5], "range": [0.9, 0.7, 0.6], "range_without_RPBE": [0.9, 0.7, 0.6]}}}, "in_rev-vdW-DF2": {"apart": {"MoO2Br*": "Mo to 2 Mo and 5 Si; O to 1 Si (×2)", "MoOBr*": "Mo to 2 Mo and 5 Si; O to 1 Si", "O*": "O to 1 Mo and 2 Si"}, "along_the_path": {"before": {"eV_against_the_top_on_the_structures_mesh": -0.19, "parting_Mo1–O4_Å": 2.01, "bonded": "Mo to 2 Mo and 5 Si; Br to 1 Si; O to 1 Si; O to 1 Mo and 1 Si"}, "top": {"eV_against_the_top_on_the_structures_mesh": 0.0, "parting_Mo1–O4_Å": 2.23, "bonded": "Mo to 2 Mo and 5 Si; Br to 1 Si; O to 1 Si; O to 1 Mo and 2 Si"}, "after": {"eV_against_the_top_on_the_structures_mesh": -0.53, "parting_Mo1–O4_Å": 2.98, "bonded": "Mo to 2 Mo and 5 Si; Br to 1 Si; O to 1 Si; O to 1 Mo and 2 Si"}}, "at_the_top": {"bonds_to_the_slab_Å": {"Mo1–Si(s)": [2.46, 2.52, 2.53, 2.54, 2.67], "Mo1–Mo(s)": [2.98, 3.32], "Br2–Si(s)": [2.45], "O3–Si(s)": [1.65], "O4–Si(s)": [1.73, 2.2], "O4–Mo(s)": [2.2]}, "own_bonds_Å": {"Mo1–Br2": 2.74, "Mo1–O3": 2.09, "Mo1–O4": 2.23}, "bader_charge_e": -2.52, "bader_charges_e": {"Mo1": 0.75, "Br2": -0.51, "O3": -1.35, "O4": -1.4}, "work_function_eV": {"clean": 4.58, "with_it": 5.01}, "d_band_centre_of_the_bonded_atoms_when_clean_eV": -0.28, "largest_move_of_a_slab_atom_Å": 0.64, "wavenumbers_cm-1": "164i 45 61 140 171 178 216 223 359 371 520 689", "structure_Å": "Mo1 0.00 0.00 0.66; Br2 0.68 -1.88 2.54; O3 -1.70 0.60 1.70; O4 0.77 2.09 0.50; Si(s) 0.17 -0.15 -1.79; Mo(s) -0.63 2.27 -1.18; Mo(s) 2.60 -0.97 -1.16; Si(s) 2.05 1.35 -0.41; Si(s) -1.49 -1.69 -0.51; Si(s) -2.36 0.77 0.20; Si(s) 0.88 -2.31 0.13; Si(s) 0.76 4.24 0.03"}}, "doubts": ["Some of these results are doubtful; see the notes after them."], "notes_on_the_results": {"doubts": ["MoO2Br* moves distant atoms of the slab by up to 0.41 Å, so its energy may include a change of the face itself."]}, "run_times": ["a search for a fragment's poses with the learned potential PET-MAD (88 atoms): 773 s on 16 vCPUs (AMD EPYC).", "a search for a step's saddles with the learned potential PET-MAD (88 atoms): 944 s on 16 vCPUs (Intel Xeon).", "rev-vdW-DF2 search for a saddle and its ends in our DFT code, with the learned potential PET-MAD choosing the steps (88 atoms): 1,704 s on 16 vCPUs (AMD EPYC).", "rev-vdW-DF2 relaxation of a slab in our DFT code (84 atoms): 23 s on 16 vCPUs (AMD EPYC).", "rev-vdW-DF2 single point on a slab in our DFT code, with a search for lower electronic states, 3 runs (84 to 88 atoms): 16 to 386 s each on 16 vCPUs (AMD EPYC).", "r²SCAN+rVV10 single point on a slab in our DFT code, with a search for lower electronic states, 2 runs (84 to 88 atoms): 92 to 133 s each on 16 vCPUs (AMD EPYC).", "optB88-vdW single point on a slab in our DFT code, with a search for lower electronic states, 2 runs (84 to 88 atoms): 29 to 47 s each on 16 vCPUs (AMD EPYC).", "RPBE single point on a slab in our DFT code, with a search for lower electronic states, 2 runs (84 to 88 atoms): 35 to 41 s each on 16 vCPUs (AMD EPYC).", "searches for saddles and their ends with a learned potential, and not DFT (88 atoms): 25 s on one shared H100.", "rev-vdW-DF2 force constants of an adsorbate by finite differences in our DFT code (88 atoms): 411 s on 16 vCPUs (AMD EPYC)."]}